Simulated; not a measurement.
{"formula": "CrF3", "space_group": "R-3c", "property": "infrared spectrum", "method": {"name": "PBEsol+U (U = 2.8 eV on Cr), from the harmonic vibrations at Γ and the Born charges", "program": "dft", "known_error": "In our tests of r²SCAN on 200 measured infrared and Raman lines of 41 crystals, half of the frequencies were within 1.6% and nine in ten within 7%, soft ones worst, but no intensity was compared with a measurement; none of those tests was in PBEsol+U."}, "notes": ["By symmetry, the optical modes are A1g + 3Eg, seen in Raman spectra alone; 2A2u + 4Eu, seen in infrared spectra alone; and 2A1u + 2A2g, seen in neither.", "The lines are at their harmonic, transverse frequencies. Stability away from Γ wasn't calculated. Only some are described one by one, mostly the strongest. Intensities are areas, averaged over directions and for a mole of the formula as it's written. A relative one has the largest as 100, and is null where symmetry forbids the line. Brackets give the direction of the field that is absorbed. Only the main shares of the kinetic energy are given. A line with no motion named may still stretch bonds.", "The remaining notes are on the crystal's structure and ground state.", "In our tests on five chlorides and bromides, the gap in r²SCAN with a U was up to 1.5 eV too narrow. We have tested no fluoride, whose gap may be several eV too narrow.", "r²SCAN+U can choose the wrong magnetic order, or give one to a crystal that really has none."], "caution": "The crystal's structure or ground state is in some doubt; see the notes after the results.", "values": {"infrared_active_lines": 6, "strongest_line_cm-1": 519, "its_intensity_km_per_mol": 984, "total_intensity_km_per_mol": 1766, "highest_polar_longitudinal_frequency_cm-1": 694, "lines": [{"frequency_cm-1": 141, "symmetry": "Eg", "relative_intensity": null, "raman_active": true, "kinetic_energy": "F 100%"}, {"frequency_cm-1": 265, "symmetry": "A2u (∥ c)", "relative_intensity": 6, "raman_active": false, "kinetic_energy": "F 73%, Cr 27%"}, {"frequency_cm-1": 277, "symmetry": "Eu (⊥ c)", "relative_intensity": 7, "raman_active": false, "kinetic_energy": "Cr 50%, F 50%"}, {"frequency_cm-1": 434, "symmetry": "Eu (⊥ c)", "relative_intensity": 6, "raman_active": false, "kinetic_energy": "Cr 75%, F 25%"}, {"frequency_cm-1": 513, "symmetry": "A2u (∥ c)", "relative_intensity": 60, "raman_active": false, "kinetic_energy": "F 75%, Cr 25%", "motion": "stretches Cr–F"}, {"frequency_cm-1": 519, "symmetry": "Eu (⊥ c)", "relative_intensity": 100, "raman_active": false, "kinetic_energy": "F 75%, Cr 25%", "motion": "stretches Cr–F"}, {"frequency_cm-1": 637, "symmetry": "A2g", "relative_intensity": null, "raman_active": false, "kinetic_energy": "F 100%", "motion": "stretches Cr–F"}], "all_absorbing_lines_cm-1": [205, 265, 277, 434, 513, 519], "their_relative_intensities": [1, 6, 7, 6, 60, 100]}, "structure": {"cell": {"a": 4.918, "c": 13.295}, "sites": [["Cr", "6b", 0, 0, 0], ["F", "18e", 0.3688, 0, 0.25]], "relaxed_in": "r²SCAN+U (U = 1 eV on Cr)", "starting_structure": "a measured one from the Crystallography Open Database"}, "ground_state": {"method": "r²SCAN+U", "program": "dft", "energy_above_hull_meV_per_atom": 0, "magnetic_order": "antiferromagnetic"}, "notes_on_the_results": {"notes": ["Perturbation theory here doesn't take r²SCAN+U with spin, so the crystal was relaxed again in PBEsol+U, with a U of 2.8 eV on Cr. These results are for that crystal, and the structure that is given is the one from which it began. The new cell is 1.6% larger, and its gap on the k-mesh is 3.09 eV.", "The Born charges, as means over directions and each element's atoms, are 3.56 for Cr and −1.19 for F.", "The remaining notes are on the crystal's structure and ground state.", "In rougher runs, whose k-points may differ, another magnetic order has nearly the lowest one's energy, and a gap in r²SCAN+U that is about 0.5 eV narrower."]}, "run_times": {"this_property": ["PBEsol+U single point, 2 runs (8 atoms, spin-polarised): 4 s (100 k-points) and 7 s (432 k-points) on 4 vCPUs (AMD EPYC).", "PBEsol+U relaxation (8 atoms, 100 k-points, spin-polarised, 6 steps): 9 s on 4 vCPUs (AMD EPYC).", "PBEsol+U single point with band energies, 2 runs (8 atoms, 432 k-points, spin-polarised): 8 s (bands at 68 k-points) and 12 s (bands at 146 k-points) on 4 vCPUs (AMD EPYC).", "PBEsol+U DFPT Γ-point phonons, permittivity and Born charges with their ground state (8 atoms, 100 k-points, spin-polarised): 1.9 min on 16 vCPUs (AMD EPYC).", "Together these used 33 vCPU-minutes."]}}